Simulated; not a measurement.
{"formula": "SrPt3Rh4O12", "space_group": "Im-3", "property": "electric field gradients and quadrupole couplings", "method": {"name": "r²SCAN", "program": "dft", "known_error": "In our tests on 74 crystals, none a known magnet or with a U, 83 quadrupole couplings lay typically 10% from the measured ones, but small ones can be far off, and in four salts with nearly degenerate d orbitals Fe's Mössbauer splittings were mostly 1.6 to 3 times too large."}, "notes": ["The gradients are for atoms at rest. Vzz is the tensor's principal value of largest size. A coupling is the size of eQVzz/h, for the isotope's tabulated quadrupole moment Q (Stone, IAEA, INDC(NDS)-0833, 2021).", "Spin–orbit coupling is left out, which can move the gradients at and beside Pt. In our tests it moved some heavy elements' by next to nothing, and Bi's in Bi₂Se₃ by over half.", "The gradients are those of the magnetic state, whose order, uneven filling of the orbitals or slight distortion can give a site a gradient or an asymmetry that the structure's symmetry forbids. Where it makes a site's atoms differ, the largest is given. An NQR line leaves out the hyperfine field of that order, which would split it.", "The remaining notes are on the crystal's structure and ground state.", "Without a U, r²SCAN can turn an insulating oxide or halide with moments into a metal.", "r²SCAN can give a metal moments that are too large, or that the real one lacks, and can choose the wrong order."], "caution": "Some of these results are doubtful; see the notes after them.", "structure": {"cell": {"a": 7.598}, "sites": [["Sr", "2a", 0, 0, 0], ["Pt", "6b", 0, 0.5, 0.5], ["Rh", "8c", 0.25, 0.25, 0.25], ["O", "24g", 0, 0.1736, 0.3096]], "relaxed_in": "r²SCAN", "starting_structure": "a calculated one from the Alexandria database"}, "values": {"sites": {"Sr": {"Vzz_1e21_V_per_m2": 0.0}, "Pt": {"Vzz_1e21_V_per_m2": null}, "Rh": {"Vzz_1e21_V_per_m2": 1.82, "asymmetry": 0.0}, "O": {"Vzz_1e21_V_per_m2": -10.3, "asymmetry": 0.29, "Vzz_axis": "along ⟨110⟩", "isotope": "17O", "quadrupole_coupling_size_MHz": 6.41, "highest_NQR_line_MHz": 1.89}}}, "ground_state": {"method": "r²SCAN", "program": "dft", "energy_above_hull_meV_per_atom": 41, "magnetic_order": "ferromagnetic"}, "notes_on_the_results": {"notes": ["In 10²¹ V/m², Vzz comes out as −15.5 (asymmetry 0.74) at Pt. That isn't given as a value, since it's what is left of large parts that cancel, on which our codes have disagreed.", "By Löwdin's projections, O's p orbital along the axis of Vzz holds 1.77 electrons, and the two across it 1.56 each on average. These counts move charge from anions to cations, so they compare only between sites with like neighbours, and to about 0.03 electron. In our tests such counts followed large changes of a gradient, but not always those of about 10%.", "At Rh, a coarser mesh of k-points may change the gradient by up to a quarter, or by 0.04 × 10²¹ V/m² where it is small."]}, "run_times": {"this_property": ["r²SCAN single point with electric field gradients, 2 runs (20 atoms, spin-polarised): 37 s (8×8×8 k-mesh) and 51 s (864 k-points) on 16 vCPUs (Intel Xeon).", "r²SCAN single point (20 atoms, 8×8×8 k-mesh, spin-polarised): 36 s on 16 vCPUs (Intel Xeon).", "Together these used 33 vCPU-minutes."]}}